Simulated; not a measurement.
{"formula": "MgGa2O4", "space_group": "Fd-3m", "property": "orbital make-up of the electronic states", "method": {"name": "r²SCAN, with Löwdin's projections of the states", "program": "our DFT code", "known_error": "In our tests on 61 crystals, our DFT code and VASP agreed within 0.05 eV on a centre and 1 point on a share nine times in ten, but another choice of orbitals often changes a share by 10 to 60% of itself, and typically moves a centre by 0.1 eV, or by 0.3 for an early metal's d and 0.7 for a metal's p."}, "notes": ["Our DFT code projects the states on free atoms' orbitals, made orthogonal by Löwdin's method, and our own script averages over energy, so counts and shares are approximate.", "A shell's centre is the mean energy of the middle 80% of its filled states, over all its element's atoms, and its marks are the means around their 10% and 90% points. Its count includes its share of the bonds, so a formally empty shell has one too.", "What a shell has below the lowest energy that is counted, as in the 2s bands of N, O and F, is left out, so its count can be short.", "Energies are from the valence-band top, and states are counted down to −12 eV, or −17 for Ga 4s. A shell may have gaps between its marks, so its centre is a mean and needn't be a level. Weight in a distant band can pull a mark far out, and the centre too.", "The shares of the highest filled and the lowest empty state are means over any states that are degenerate with them. Those within 0.3 eV can differ, since a flatter band nearby can outweigh that state.", "The remaining notes are on the crystal's structure and ground state.", "The gap in r²SCAN is typically 20 to 30% too narrow, by our tests."], "caution": "Some of these results are doubtful; see the notes after them.", "values": {"filled_shells": {"Ga 4s": {"electrons_per_atom": 0.5, "centre_eV": -5.05, "lower_mark_eV": -5.5, "upper_mark_eV": -3.5}, "Ga 4p": {"electrons_per_atom": 0.7, "centre_eV": -3.03, "lower_mark_eV": -4.5, "upper_mark_eV": -1.2}, "O 2p": {"electrons_per_atom": 5.1, "centre_eV": -1.98, "lower_mark_eV": -4.8, "upper_mark_eV": -0.3}}, "shares_within_0.3_eV_of_the_valence_band_top_percent": {"O 2p": 96, "the rest": 4}, "shares_within_0.3_eV_of_the_conduction_band_bottom_percent": {"Ga 4s": 31, "O 2p": 5, "Ga 4p": 1, "the rest": 62}, "shares_of_the_highest_filled_state_percent": {"O 2p": 97, "the rest": 3}, "shares_of_the_lowest_empty_state_percent": {"Ga 4s": 32, "O 2p": 2, "the rest": 66}}, "structure": {"origin_choice": 2, "cell": {"a": 8.339}, "sites": [["Mg", "8a", 0.125, 0.125, 0.125], ["Ga", "16d", 0.5, 0.5, 0.5], ["O", "32e", 0.2613, 0.2613, 0.2613]], "relaxed_in": "r²SCAN", "starting_structure": "a calculated one from the Open Quantum Materials Database"}, "ground_state": {"method": "r²SCAN", "program": "our DFT code", "energy_above_hull_meV_per_atom": 20, "magnetic_order": "none"}, "notes_on_the_results": {"notes": ["The rest of the states lies in shells that aren't named, such as most elements' outer s, or in no orbital, as between the atoms. At the conduction-band bottom it is so large that the named shells are a poor description. Most metals' empty p shells aren't projected on, so their neighbours' counts and shares take in part of that weight.", "The remaining notes are on the crystal's structure and ground state.", "The crystal lies 20 meV per atom above another structure of this formula, one from OQMD in space group P4_122."]}, "run_times": {"this_property": ["Our DFT code, r²SCAN single point with density of states (14 atoms, 5×5×5 k-mesh, 12×12×12 k-mesh for the density of states): 6 s on 16 vCPUs (AMD EPYC)."]}}